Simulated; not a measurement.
{"formula": "AgInP2Se6", "space_group": "P-31c", "property": "point defect", "of": {"defect": "Ag vacancy"}, "method": {"name": "HSE06 supercell at one k-point, with the atoms held where r²SCAN+rVV10 left them after a search in PBEsol, and corrected for its size", "program": "VASP 6.6.1, with our DFT code for the band gap and the permittivities, and pydefect 0.10.1 for the correction", "known_error": "This sort of defect wasn't checked systematically, but donors' levels deeper than 0.1 eV were 0.3 eV from measured ones on average, and anion vacancies' 0.5 eV; it binds localised holes less deeply than our study in r²SCAN, by up to 2 eV in the widest gaps."}, "notes": ["Charges from +1 to −3 were calculated, in a supercell of 60 atoms whose images lie 11.2 Å apart. There, at one mean-value k-point, away from Γ, VASP relaxed 14 defect structures with PBEsol, and then, with r²SCAN+rVV10, the best at each charge that the defect held. A relaxation stops, often at its first step in the second functional, once it is predicted to gain under 4 meV more in the first or 8 meV in the second, and that gain is counted. One that runs out of steps may have up to 50 meV left. The size correction (after Kumagai and Oba) uses a static permittivity of 6.7 to 16.1 by axis.", "The remaining notes are on the crystal's structure and ground state.", "r²SCAN+rVV10 puts Cu's and Ag's filled d levels too high, so such a compound's gap is typically 0.6 to 1.1 eV too narrow, and can close."], "caution": "Some of these results are doubtful; see the notes after them.", "structure": {"cell": {"a": 6.492, "c": 13.416}, "sites": [["Ag", "2c", "1/3", "2/3", 0.25], ["In", "2a", 0, 0, 0.25], ["P", "4f", "1/3", "2/3", 0.6656], ["Se", "12i", 0.0159, 0.3373, 0.6183]], "relaxed_in": "r²SCAN+rVV10", "starting_structure": "a measured one from the Crystallography Open Database"}, "values": {"host_band_gap_eV": 1.45, "stable_charges": [0, -1], "further_charges_may_be_stable": true, "transition_levels": [{"charges": "0/-1", "above_valence_band_eV": null, "below_conduction_band_eV": null}]}, "ground_state": {"method": "r²SCAN+rVV10", "program": "our DFT code", "energy_above_hull_meV_per_atom": 0, "magnetic_order": "none"}, "notes_on_the_results": {"notes": ["VASP then ran HSE06 on three of the defect's structures and on the perfect cell, with the atoms held. Those are the states that were stable in r²SCAN or might become so, and the hybrid hasn't tested any other charge. The valence-band top is the perfect cell's highest level, moved by r²SCAN's step from its k-point to the true top, and the gap of 1.4 eV is HSE06's by our DFT code.", "A carrier is widely spread in the hybrid. In so small a cell its exchange with itself and the size correction then make its level too deep, so that isn't settled. In our tests such acceptors came out 0.15 to 0.35 eV deeper than measured.", "As the Fermi level rises through the gap, the defect's charge goes from 0 to −1. (0/−1) isn't settled, and came out 0.31 eV above the valence-band top and 1.14 eV below the conduction-band bottom. No positive state was found to be stable in the gap (but no starting structure put a second hole into the first one's distortion).", "Counting from the valence-band top, the study from r²SCAN+rVV10's energies, in the same gap, has (0/−1) at 0.52 eV. That study's energy at a charge of 0 isn't plain r²SCAN's, whose self-interaction tends to spread a carrier. The trapped hole's energy is taken from its orbital, as calculated in the same structure without that carrier.", "At a charge of −1, its 6 nearest Se (at first 2.86 Å away) move about 0.05 Å inwards. At a charge of 0, with one unpaired electron and 81% of the atoms' spin on one Ag and four Se, its 6 nearest Se (at first 2.86 Å away) move about 0.05 Å inwards.", "At a charge of 0 a carrier has a wide orbital, which in so small a cell gains up to 0.09 eV too much by exchange with itself, so it may be bound that much less. With self-interaction taken out, the study in r²SCAN traps a hole 0.52 eV from the valence-band top, at a charge of 0. Methods can differ by half an eV or more on such a carrier, even on one structure."]}, "run_times": {"this_property": ["Our DFT code, r²SCAN single point, 2 runs (20 atoms): 15 s (32 k-points) and 25 s (108 k-points) on 4 vCPUs (AMD EPYC).", "Our DFT code, r²SCAN single point with band energies, 5 runs (20 atoms, 75 k-points): from 8 s (bands at 15 k-points) to 16 s (bands at 55 k-points) on 16 vCPUs (AMD EPYC), summing to 51 s.", "Our DFT code, HSE06 single point with band energies (20 atoms, 48 k-points, bands at 2 k-points): 2.8 min on 32 vCPUs (AMD EPYC).", "Our DFT code, HSE06 single point (20 atoms, 48 k-points): 3.5 min on 16 vCPUs (AMD EPYC).", "Our DFT code, r²SCAN single point with band energies (20 atoms, 48 k-points, bands at 4 k-points): 24 s on 4 vCPUs (AMD EPYC).", "Our DFT code, r²SCAN DFPT Γ-point phonons, permittivity and Born charges with their ground state (20 atoms, 75 k-points, further k-points of its own for the field's response): 3.4 min on 16 vCPUs (AMD EPYC).", "pydefect, finite-size charge corrections, 30 runs: 2 to 4 s each on 4 vCPUs (AMD EPYC), summing to 77 s.", "Its runs, timed or not, include those on the perfect crystal, and the semilocal search for the defect's structures."]}}